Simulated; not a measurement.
{"series": "Ions by the loss of F from HfF₄₋ₙClₙ, in the gas", "what_changes": "the number of F ligands that Cl replaces, n", "about": "These values are gathered from the members' own records, and the series may have further members that aren't given here. A pair of members is compared in the methods that have both. The methods disagree on it if two put it in opposite orders, each by more than any stated margin, and it's otherwise too close to tell if one is within that margin. Signs are counted likewise. A percentage is null where the mean size is within the margin. Agreement between methods doesn't show that they're right.", "quantities": [{"quantity": "the threshold at 0 K of dissociative attachment, with the electron on what is lost, in eV", "methods_and_checks": ["A threshold is the least energy that an electron has to bring for the parts at rest, with no barrier or resonance calculated, and a negative one means that the step gives out energy. Single points in PySCF, in a triple-zeta basis with diffuse functions (quadruple zeta for CCSD(T)), on ωB97X-D3(BJ) structures, with a shared spin–orbit shift and, unless the value is vertical, zero-point energy. A member may never have been made. Each ion has the lowest form that any start reached. Other isomers weren't searched for, and may lie lower. Thresholds of attachment aren't checked against measurements."], "members": [{"member": "e⁻ + HfF4 → HfF3 + F⁻", "ωB97M-V": 3.6, "PBE0-D3(BJ)": 3.54, "r²SCAN-D4": 3.62, "B2GP-PLYP-D3(BJ)": 3.56, "CCSD(T)": 3.61}, {"member": "e⁻ + HfF3Cl → HfF2Cl + F⁻", "ωB97M-V": 3.58, "PBE0-D3(BJ)": 3.53, "r²SCAN-D4": 3.61, "B2GP-PLYP-D3(BJ)": 3.54, "CCSD(T)": 3.58}, {"member": "e⁻ + HfF2Cl2 → HfFCl2 + F⁻", "ωB97M-V": 3.55, "PBE0-D3(BJ)": 3.51, "r²SCAN-D4": 3.59, "B2GP-PLYP-D3(BJ)": 3.52, "CCSD(T)": 3.55}, {"member": "e⁻ + HfFCl3 → HfCl3 + F⁻", "ωB97M-V": 3.52, "PBE0-D3(BJ)": 3.49, "r²SCAN-D4": 3.58, "B2GP-PLYP-D3(BJ)": 3.5, "CCSD(T)": 3.52}], "agreement": {"margin": 0.05, "all methods": {"on_each_member's_sign": {"agree": 4, "disagree": 0}, "on_each_pair's_order": {"agree": 0, "disagree": 0, "too_close_to_tell": 6}}, "PBE0-D3(BJ) against ωB97M-V": {"on_each_member's_sign": {"agree": 4, "disagree": 0}, "on_each_pair's_order": {"agree": 0, "disagree": 0, "too_close_to_tell": 6}, "mean_difference": -0.045, "mean_absolute_difference_as_percent_of_the_mean_size": 1.3, "mean_absolute_difference_in_changes_between_members_as_percent_of_their_mean_size": null}, "r²SCAN-D4 against ωB97M-V": {"on_each_member's_sign": {"agree": 4, "disagree": 0}, "on_each_pair's_order": {"agree": 0, "disagree": 0, "too_close_to_tell": 6}, "mean_difference": 0.0375, "mean_absolute_difference_as_percent_of_the_mean_size": 1.1, "mean_absolute_difference_in_changes_between_members_as_percent_of_their_mean_size": null}, "B2GP-PLYP-D3(BJ) against ωB97M-V": {"on_each_member's_sign": {"agree": 4, "disagree": 0}, "on_each_pair's_order": {"agree": 1, "disagree": 0, "too_close_to_tell": 5}, "mean_difference": -0.0325, "mean_absolute_difference_as_percent_of_the_mean_size": 0.9, "mean_absolute_difference_in_changes_between_members_as_percent_of_their_mean_size": null}, "CCSD(T) against ωB97M-V": {"on_each_member's_sign": {"agree": 4, "disagree": 0}, "on_each_pair's_order": {"agree": 2, "disagree": 0, "too_close_to_tell": 4}, "mean_difference": 0.0025, "mean_absolute_difference_as_percent_of_the_mean_size": 0.1, "mean_absolute_difference_in_changes_between_members_as_percent_of_their_mean_size": null}}}, {"quantity": "the threshold at 0 K of dissociative ionisation, in eV", "methods_and_checks": ["A threshold is the least energy that an electron has to bring for the parts at rest, with no barrier or resonance calculated, and a negative one means that the step gives out energy. Single points in PySCF, in a triple-zeta basis with diffuse functions (quadruple zeta for CCSD(T)), on ωB97X-D3(BJ) structures, with a shared spin–orbit shift and, unless the value is vertical, zero-point energy. A member may never have been made. Each ion has the lowest form that any start reached. Other isomers weren't searched for, and may lie lower. The check that follows covers only the members that are marked as within it. On 16 measured thresholds of dissociative ionisation (of halomethanes, three hydrides and three carbonyls), ωB97M-V is off by a mean of 0.25 eV (2.1%), which passes the limit of 3% that was set beforehand, as do its trends."], "members": [{"member": "e⁻ + HfF4 → HfF3⁺ + F + 2 e⁻", "ωB97M-V": 14.93, "PBE0-D3(BJ)": 14.81, "r²SCAN-D4": 14.95, "B2GP-PLYP-D3(BJ)": 14.97, "CCSD(T)": 14.98}, {"member": "e⁻ + HfF3Cl → HfF2Cl⁺ + F + 2 e⁻", "ωB97M-V": 14.84, "PBE0-D3(BJ)": 14.7, "r²SCAN-D4": 14.85, "B2GP-PLYP-D3(BJ)": 14.86, "CCSD(T)": 14.89}, {"member": "e⁻ + HfF2Cl2 → HfFCl2⁺ + F + 2 e⁻", "ωB97M-V": 14.74, "PBE0-D3(BJ)": 14.58, "r²SCAN-D4": 14.75, "B2GP-PLYP-D3(BJ)": 14.74, "CCSD(T)": 14.78}, {"member": "e⁻ + HfFCl3 → HfCl3⁺ + F + 2 e⁻", "ωB97M-V": 14.63, "PBE0-D3(BJ)": 14.46, "r²SCAN-D4": 14.64, "B2GP-PLYP-D3(BJ)": 14.61, "CCSD(T)": 14.66}], "agreement": {"margin": 0.05, "all methods": {"on_each_member's_sign": {"agree": 4, "disagree": 0}, "on_each_pair's_order": {"agree": 6, "disagree": 0}}, "PBE0-D3(BJ) against ωB97M-V": {"on_each_member's_sign": {"agree": 4, "disagree": 0}, "on_each_pair's_order": {"agree": 6, "disagree": 0}, "mean_difference": -0.147, "mean_absolute_difference_as_percent_of_the_mean_size": 1.0, "mean_absolute_difference_in_changes_between_members_as_percent_of_their_mean_size": 17.0}, "r²SCAN-D4 against ωB97M-V": {"on_each_member's_sign": {"agree": 4, "disagree": 0}, "on_each_pair's_order": {"agree": 6, "disagree": 0}, "mean_difference": 0.0125, "mean_absolute_difference_as_percent_of_the_mean_size": 0.1, "mean_absolute_difference_in_changes_between_members_as_percent_of_their_mean_size": 3.0}, "B2GP-PLYP-D3(BJ) against ωB97M-V": {"on_each_member's_sign": {"agree": 4, "disagree": 0}, "on_each_pair's_order": {"agree": 6, "disagree": 0}, "mean_difference": 0.01, "mean_absolute_difference_as_percent_of_the_mean_size": 0.1, "mean_absolute_difference_in_changes_between_members_as_percent_of_their_mean_size": 20.0}, "CCSD(T) against ωB97M-V": {"on_each_member's_sign": {"agree": 4, "disagree": 0}, "on_each_pair's_order": {"agree": 6, "disagree": 0}, "mean_difference": 0.0425, "mean_absolute_difference_as_percent_of_the_mean_size": 0.3, "mean_absolute_difference_in_changes_between_members_as_percent_of_their_mean_size": 7.0}}}, {"quantity": "the threshold at 0 K of dissociative attachment, with the electron on what remains, in eV", "methods_and_checks": ["A threshold is the least energy that an electron has to bring for the parts at rest, with no barrier or resonance calculated, and a negative one means that the step gives out energy. Single points in PySCF, in a triple-zeta basis with diffuse functions (quadruple zeta for CCSD(T)), on ωB97X-D3(BJ) structures, with a shared spin–orbit shift and, unless the value is vertical, zero-point energy. A member may never have been made. Each ion has the lowest form that any start reached. Other isomers weren't searched for, and may lie lower. Thresholds of attachment aren't checked against measurements."], "members": [{"member": "e⁻ + HfF4 → HfF3⁻ + F", "ωB97M-V": 5.7, "PBE0-D3(BJ)": 5.64, "r²SCAN-D4": 5.88, "B2GP-PLYP-D3(BJ)": 5.69, "CCSD(T)": 5.63}, {"member": "e⁻ + HfF3Cl → HfF2Cl⁻ + F", "ωB97M-V": 5.62, "PBE0-D3(BJ)": 5.58, "r²SCAN-D4": 5.83, "B2GP-PLYP-D3(BJ)": 5.62, "CCSD(T)": 5.54}, {"member": "e⁻ + HfF2Cl2 → HfFCl2⁻ + F", "ωB97M-V": 5.54, "PBE0-D3(BJ)": 5.53, "r²SCAN-D4": 5.78, "B2GP-PLYP-D3(BJ)": 5.55, "CCSD(T)": 5.46}, {"member": "e⁻ + HfFCl3 → HfCl3⁻ + F", "ωB97M-V": 5.52, "PBE0-D3(BJ)": 5.51, "r²SCAN-D4": 5.76, "B2GP-PLYP-D3(BJ)": 5.52, "CCSD(T)": 5.42}], "agreement": {"margin": 0.05, "all methods": {"on_each_member's_sign": {"agree": 4, "disagree": 0}, "on_each_pair's_order": {"agree": 3, "disagree": 0, "too_close_to_tell": 3}}, "PBE0-D3(BJ) against ωB97M-V": {"on_each_member's_sign": {"agree": 4, "disagree": 0}, "on_each_pair's_order": {"agree": 4, "disagree": 0, "too_close_to_tell": 2}, "mean_difference": -0.03, "mean_absolute_difference_as_percent_of_the_mean_size": 0.5, "mean_absolute_difference_in_changes_between_members_as_percent_of_their_mean_size": 29.0}, "r²SCAN-D4 against ωB97M-V": {"on_each_member's_sign": {"agree": 4, "disagree": 0}, "on_each_pair's_order": {"agree": 3, "disagree": 0, "too_close_to_tell": 3}, "mean_difference": 0.218, "mean_absolute_difference_as_percent_of_the_mean_size": 3.9, "mean_absolute_difference_in_changes_between_members_as_percent_of_their_mean_size": 33.9}, "B2GP-PLYP-D3(BJ) against ωB97M-V": {"on_each_member's_sign": {"agree": 4, "disagree": 0}, "on_each_pair's_order": {"agree": 5, "disagree": 0, "too_close_to_tell": 1}, "mean_difference": 0.0, "mean_absolute_difference_as_percent_of_the_mean_size": 0.1, "mean_absolute_difference_in_changes_between_members_as_percent_of_their_mean_size": 9.7}, "CCSD(T) against ωB97M-V": {"on_each_member's_sign": {"agree": 4, "disagree": 0}, "on_each_pair's_order": {"agree": 5, "disagree": 0, "too_close_to_tell": 1}, "mean_difference": -0.0825, "mean_absolute_difference_as_percent_of_the_mean_size": 1.5, "mean_absolute_difference_in_changes_between_members_as_percent_of_their_mean_size": 14.5}}}]}